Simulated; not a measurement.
{"property": "capture of carriers at a defect's level", "host": "β-Ga₂O₃", "formula": "Ga2O3", "space_group": "C2/m", "defect": "Rh on a site of Ga", "symbol": "Rh_Ga", "level": "(+2/+1)", "lies_on": "site 2 of Ga's 2 kinds (6 O at a mean 2.00 Å in the crystal)", "series": ["Capture at the levels of Rh_Ga in β-Ga₂O₃", "Capture at the (+2/+1) level of Rh_Ga in β-Ga₂O₃, alone and with a neighbouring defect", "Capture at the (+2/+1) level of defects on a site of Ga in β-Ga₂O₃", "Capture at the (+2/+1) level of Rh on a cation's site, in several hosts"], "method": "Every value is calculated by DFT, and not measured, in our plane-wave PAW DFT code. Each is under its method's name: the screened hybrid HSE06; DD-r²SCAN, which is r²SCAN with a share of 1/ε∞ = 0.265 of unscreened exact exchange; the middle-range hybrid HISS; or plain r²SCAN, whose gap is too narrow. The cell has 170 sites, on r²SCAN's lattice, with one mean-value k-point and smooth cutoffs centred on 510 eV (HSE06 and HISS) and 540 eV (DD-r²SCAN and r²SCAN). Each charge's start came from a search of many sites, shapes and spins in r²SCAN and HSE06. HSE06 relaxed those starts. To find two states that a downhill path joins, one charge's structure is then given the other charge and relaxed. Each method relaxed both states at those spins, and followed each along the line through the minima, with closed shells kept unpolarised. Lower electronic states were searched for at both minima's structures, and not at the other points. The points take a looser SCF tolerance than the default, which moved a test's energy by under 0.2 meV. Where the carrier leaves its orbital on the defect, the difference of the two curves is extended as a straight line. Levels have Kumagai and Oba's correction (Phys. Rev. B 89, 195205), and count from that method's own band edges. The ions beyond the cell are added, as a second vibration that a point charge displaces, to the relaxation energies, Huang–Rhys factors, light, barriers and cross-sections. Cross-sections follow Alkauskas, Yan and Van de Walle (Phys. Rev. B 90, 075202), on each method's anharmonic curves. All take HSE06's electron–phonon coupling with the bands within 26 meV of the edge, uncorrected for the cell's charge, and a point charge's Sommerfeld factor at HSE06's harmonic mean mass. That analysis is by our own code. There is no spin–orbit coupling, dispersion term, vibrational entropy or narrowing of the gap by vibrations.", "lab_check": {"result": "This kind missed most of the marks that were set before it was compared with measurements. Only its levels passed. The figures are HSE06's, mostly for Si, Ge and GaN, and no gate oxide or silicon nitride was checked.", "levels": "Passed in HSE06 and DD-r²SCAN, and missed in the other two. 55 of 57 were found, and missed by 0.13 eV on average (10% of the gap), and by up to 0.67. DD-r²SCAN's missed by 0.13, HISS's by 0.18 and r²SCAN's by 0.28. Differences within a host missed by 0.14 eV, which is 90% of their mean size, though those over 0.2 eV had the right sign in 93% of pairs. The only three in oxides (Ga₂O₃ and ZnO) were all about 0.4 eV too shallow (34 to 71% of their depth). HSE06's gaps of GaN and AlN are 8% too narrow, and the other hybrids' 5 to 16% too wide. Oxides' gaps may be further off.", "relaxation_energies": "Missed. 20 were too large by 0.17 eV on average (53% of the measured mean), as an offset and not a factor, and the other hybrids' were larger still. In GaN about 0.07 eV of that comes from how the measured ones are defined. Changes within a host were good to 28%, and those over 0.1 eV had the right sign in 96% of pairs. Ten phonon energies were 37% too low, largely as they leave out the ions beyond the cell.", "light": "Missed. All 16 energies were too low, by 0.45 eV on average (17%; DD-r²SCAN's missed by 12% and HISS's by 11%) and by up to 1.3 in ZnO, though changes over 0.2 eV within a host all had the right sign. Ten widths in GaN were within 11% on average, but their order was unreliable.", "cross_sections": "Missed badly. 30 of 44 got a value. The 16 that release under three times their relaxation energy were off by a median factor of 10, and by up to 10⁵. The other 14 were off by a median factor of about 6,000, and by up to 10¹⁰ or more, nearly all too low, as were all 7 at attractive centres.", "barriers": "Missed. The cross-sections' own had a value for only 11, which missed by 0.02 eV on average, or as much as their size. Of the 16 classical barriers on the curves, 8 were under 0.1 eV, and the rest were 0.12 to 2.3 eV. So a high barrier or a small cross-section here doesn't show that the real capture is slow."}, "known_error": "A random sample, of 69 levels of 25 defects, was repeated in HSE06 in a cell about twice as large, at one k-point. In gaps over 2 eV the levels moved by 0.3% of the gap on average, the relaxation energies by 1.5% of their mean and the barriers by 5% of theirs. In narrower gaps those were 1.3%, 7% and 27%, the last mostly in a few cases. Cross-sections typically moved under twofold, but at worst by over 10⁵ (in Ge). By the later, fuller set of those repeats, about one in nine distances between the minima, and one in seven Huang–Rhys factors, moved by 10% or more. Searching 26 crossings in all coordinates changed their barriers by about 20% of their mean, and lowered 5 by over 0.1 eV. In a small cell, VASP's HSE06 repeated 172 sums of the two relaxation energies to 0.3% of their mean in the wider gaps, and to 0.5% in the narrower. In one more it ended in another electronic state, and was 55% higher. A barrier that rests on an extended curve is rough. Searching 47 defects again, with three times the random moves, found a state that was over 0.1 eV lower at 5 of their 154 stable charges (3%), all in oxides.", "definitions": "Q is the mass-weighted distance along the straight line from the higher charge's minimum (x = 0) to the lower's (x = 1). A charge's relaxation energy is its energy at the other's structure above its own minimum. Its phonon energy is from the cell's curvature along Q about that minimum, and its Huang–Rhys factor counts the phonons in its relaxation. A barrier on the curves is the least classical energy at which the two states meet, with the carrier at its band's edge. Tunnelling or a crossing off the line can make a real activation energy far lower, and a repulsive centre's field adds to it. Marcus's is (released − λ)²/4λ, for the mean relaxation energy λ, where the two are within twofold. A capture is inverted if it releases more than the final charge's relaxation energy. Light's energies are vertical ones, between the level and that band's edge. They're given where they lie in the gap and both charges keep the carrier on the defect, and don't show that it glows. A width is at half height, for a Gaussian. It takes one vibration along the line for all those in the cell, and so is narrower than they would give wherever soft and stiff ones both take part. A cross-section is for direct capture by many phonons alone, into one final structure, and is the coefficient over √(3kT/m), with the density-of-states mass. It leaves out capture through excited or hydrogen-like states, other vibrations, Auger capture and light, so a real one can be far larger. The carrier is taken to be in its band, though many oxides trap holes by themselves. A host's atom between the sites, with an empty site beside it, has sometimes just swung aside by about 1 Å, with its bonds whole. A small v is a vacancy.", "notes_with_values_in_HSE06_unless_they_name_another_method": ["In this host HSE06 traps a hole with no defect, about 0.24 eV from its band's edge. So a defect binds one only by as much as its level is deeper than that.", "Some of these results are doubtful; see the notes after them."], "band_gap_eV": {"HSE06": 4.21, "DD-r²SCAN": 5.54, "HISS": 5.39, "r²SCAN": 3.02}, "level_above_valence_band_eV": {"HSE06": 0.32, "DD-r²SCAN": 0.82, "HISS": 0.5, "r²SCAN": -0.07}, "distance_between_the_minima_u½Å": {"HSE06": 1.47, "DD-r²SCAN": 1.51, "HISS": 1.6, "r²SCAN": 1.22}, "longest_move_of_an_atom_Å": {"HSE06": 0.07, "DD-r²SCAN": 0.08, "HISS": 0.09, "r²SCAN": 0.06}, "part_of_each_relaxation_energy_from_ions_beyond_the_cell_eV": 0.3, "states": [{"charge": 2, "net_spin_μB": 2, "structure_in_HSE06": "One Rh lies on a 6-fold site of Ga, with 6 O at 1.91 to 2.01 Å.", "relaxation_energy_eV": {"HSE06": 0.68, "DD-r²SCAN": 0.74, "HISS": 0.78, "r²SCAN": 0.51}, "phonon_energy_meV": {"HSE06": 39, "DD-r²SCAN": 41, "HISS": 40, "r²SCAN": 37}, "Huang_Rhys_factor": {"HSE06": 14.0, "DD-r²SCAN": 15.0, "HISS": 16.0, "r²SCAN": 9.5}}, {"charge": 1, "net_spin_μB": 1, "structure_in_HSE06": "One Rh lies on a 6-fold site of Ga, with 6 O at 1.93 to 2.03 Å.", "relaxation_energy_eV": {"HSE06": 0.73, "DD-r²SCAN": 0.79, "HISS": 0.84, "r²SCAN": 0.6}, "phonon_energy_meV": {"HSE06": 41, "DD-r²SCAN": 43, "HISS": 43, "r²SCAN": 41}, "Huang_Rhys_factor": {"HSE06": 14.0, "DD-r²SCAN": 15.0, "HISS": 16.0, "r²SCAN": 11.0}}], "electron_capture": {"reaction": "Rh_Ga(+2) + e⁻ → Rh_Ga(+1)", "centre": "attractive", "energy_released_eV": {"HSE06": 3.89, "DD-r²SCAN": 4.72, "HISS": 4.89, "r²SCAN": 3.09}, "barrier_rests_on_an_extended_curve_in": "HSE06, DD-r²SCAN and HISS", "barrier_on_the_curves_eV": {"HSE06": "over 2.5", "DD-r²SCAN": "over 2.5", "HISS": "over 2.5"}, "Marcus's_barrier_eV": {"HSE06": "over 2.5", "DD-r²SCAN": "over 2.5", "HISS": "over 2.5", "r²SCAN": "over 2.5"}, "emitted_light_eV": {"HSE06": 3.16, "DD-r²SCAN": 3.93, "HISS": 4.05, "r²SCAN": 2.5}, "its_width_at_0_K_eV": {"HSE06": 0.48, "DD-r²SCAN": 0.5, "HISS": 0.51, "r²SCAN": 0.45}, "absorbed_light_that_frees_the_carrier_eV": {"DD-r²SCAN": 5.46}, "doubts_on_the_cross_section": "In HSE06 the capture releases over three times its relaxation energy, where one vibration gives far too little, and other routes usually take over. The coupling along the line is very weak, as it is where symmetry forbids it, so other vibrations, or a band just past the edge, may carry the capture. An attractive centre often captures much faster through its hydrogen-like states.", "direct_multiphonon_cross_section_at_300_K_cm²": {"HSE06": "under 1e-24", "DD-r²SCAN": "under 1e-24", "HISS": "under 1e-24", "r²SCAN": "under 1e-24"}, "in_HSE06": {"coupling_eV_per_u½Å": 0.0011, "coupling_taken_at": "Rh_Ga(+1)", "Sommerfeld_factor_at_300_K": 15.0}}, "hole_capture": {"reaction": "Rh_Ga(+1) + h⁺ → Rh_Ga(+2)", "centre": "repulsive", "energy_released_eV": {"HSE06": 0.32, "DD-r²SCAN": 0.82, "HISS": 0.5, "r²SCAN": -0.07}, "barrier_on_the_curves_eV": {"HSE06": 0.05, "DD-r²SCAN": 0.0, "HISS": 0.03}, "Marcus's_barrier_eV": {"HSE06": 0.05, "DD-r²SCAN": 0.0, "HISS": 0.03, "r²SCAN": 0.18}, "emitted_light_eV": {"DD-r²SCAN": 0.08}, "absorbed_light_that_frees_the_carrier_eV": {"HSE06": 1.05, "DD-r²SCAN": 1.61, "HISS": 1.34, "r²SCAN": 0.52}, "doubts_on_the_cross_section": "A point charge overstates the repulsion of so heavy or weakly screened a carrier.", "direct_multiphonon_cross_section_at_300_K_cm²": {"HSE06": 6.1e-22, "DD-r²SCAN": 4e-21, "HISS": 1.6e-21, "r²SCAN": 1.8e-24}, "its_range_among_the_hybrids_in_decades": 0.8, "in_HSE06": {"coupling_eV_per_u½Å": 0.0049, "coupling_taken_at": "Rh_Ga(+2)", "Sommerfeld_factor_at_300_K": 1.4e-05, "coefficient_at_300_K_cm³_per_s": 3.7e-15, "cross_section_cm²": {"150 K": 1.7e-23, "450 K": 3.4e-21}, "its_activation_energy_near_300_K_eV": 0.12}}, "agreement_between_methods": {"the_level_lies": {"in the gap's lower half": "HSE06, DD-r²SCAN and HISS", "outside the gap": "r²SCAN"}, "the_lower_barrier_on_the_curves_is": {"the hole's": "HSE06, DD-r²SCAN, HISS and r²SCAN"}, "the_electron's_capture_is": {"inverted": "HSE06, DD-r²SCAN, HISS and r²SCAN"}, "the_hole's_capture_is": {"not inverted": "HSE06, HISS and r²SCAN", "inverted": "DD-r²SCAN"}, "range_of_λ_among_the_hybrids_as_percent_of_its_mean": 14}, "atoms_in_HSE06": {"orbital_that_takes_the_carrier": "By Löwdin's projections at x = 0.5 and one k-point, which can make like atoms differ, it has 50% on Rh1 (mostly d), 14% on O2 (mostly p) and 13% on O1 (mostly p), and 1% on the half of the atoms that is furthest from the defect.", "bonds_and_near_distances_that_change_most_Å_from_+2_to_+1": ["O2–Ga2 2.054 → 1.975", "Ga1–O1 2.056 → 1.978", "O2–Rh1 1.908 → 1.974", "O1–Rh1 1.907 → 1.969", "O4–Ga3 2.184 → 2.128", "O7–Ga4 2.152 → 2.098"], "columns": "atom | place at x = 0, in Å from the defect's middle | move to x = 1, in Å | moments at x = 0 and 1, in μB | Bader charges likewise", "nearest_atoms": ["Rh1 | 0.00 0.00 0.00 | -0.01 0.00 0.03 | 1.06 0.69 | 1.92 1.75", "O1 | 0.28 1.47 -1.18 | 0.05 0.04 -0.01 | 0.24 0.04 | -1.04 -1.18", "O2 | 0.28 -1.47 -1.18 | 0.05 -0.05 -0.01 | 0.23 0.03 | -1.04 -1.18", "O3 | -1.88 0.00 -0.34 | -0.01 0.00 -0.03 | 0.19 0.15 | -1.12 -1.15", "O4 | 1.85 0.00 0.57 | 0.02 0.00 0.06 | 0.06 0.02 | -1.17 -1.22", "O5 | -0.17 -1.50 1.33 | 0.01 -0.02 0.03 | 0.01 0.01 | -1.21 -1.23", "O6 | -0.17 1.50 1.33 | 0.01 0.02 0.03 | 0.01 0.00 | -1.21 -1.23", "Ga1 | -0.01 3.12 0.01 | 0.01 -0.04 -0.04 | 0.00 0.00 | 2.05 2.05", "Ga2 | 0.00 -3.12 0.01 | 0.01 0.04 -0.04 | 0.00 0.00 | 2.05 2.05", "Ga3 | 1.77 -1.56 2.09 | -0.01 0.02 -0.01 | 0.01 0.00 | 2.04 2.05", "O7 | 1.88 -3.00 0.64 | 0.01 -0.03 0.01 | 0.01 0.00 | -1.34 -1.34", "Ga4 | 1.74 -4.59 2.08 | 0.00 0.02 -0.02 | 0.00 0.00 | 2.05 2.05"]}, "curves_in_HSE06": {"columns": "x | Q in u½Å | the cell's energy in eV above its own minimum, of Rh_Ga(+2) | of Rh_Ga(+1). Brackets mark a point that the curve leaves out, as one charge's electrons are changing their state there or before it, and a dash one that wasn't obtained.", "points": ["-2.53 | -3.72 | 2.605 | (5.305)", "-1.87 | -2.74 | 1.404 | 3.526", "-1.23 | -1.81 | 0.603 | 2.136", "-0.60 | -0.88 | 0.142 | 1.102", "0.00 | 0.00 | 0.000 | 0.432", "0.25 | 0.37 | 0.024 | 0.244", "0.50 | 0.73 | 0.097 | 0.108", "0.75 | 1.10 | 0.217 | 0.027", "1.00 | 1.47 | 0.383 | 0.000", "1.57 | 2.30 | (0.832) | 0.141", "2.17 | 3.18 | – | 0.602", "2.78 | 4.08 | – | 1.403", "3.41 | 5.01 | – | 2.601"]}, "host_crystal": {"primitive_cell_Å": ["0.0000 3.0398 0.0000", "-1.3888 0.0000 5.6410", "6.1283 -1.5199 0.0022"], "supercell_matrix": [[-2, -2, -1], [-4, 1, 0], [1, -1, -2]], "nearest_image_Å": 12.6, "means_over_directions_in_r²SCAN": {"optical_permittivity": 3.78, "static_permittivity": 11.0, "mean_longitudinal_optical_phonon_meV": 80}, "masses_of_one_band_and_valley_in_HSE06": {"electron": {"density_of_states": 0.27, "harmonic_mean": 0.27}, "hole": {"density_of_states": 3.7, "harmonic_mean": 3.6}}}, "notes_on_the_results": {"notes_with_values_in_HSE06_unless_they_name_another_method": ["In r²SCAN the level lies outside the gap, so one of the two charges would give up its carrier to a band."]}, "run_times": ["HSE06 relaxation and search for lower electronic states in our DFT code, 3 runs (170 atoms): 38 to 50 s each on one H100.", "HSE06 in our DFT code: both charges' relaxations, the points of both curves, and the searches for lower electronic states (170 atoms): 309 s on one H100.", "HSE06 relaxation of the perfect supercell, and band edges in the primitive cell, in our DFT code (170 atoms): 19 s on one H200.", "HSE06 electron–phonon couplings with the band edges in our DFT code (170 atoms): 250 s on one H100.", "DD-r²SCAN in our DFT code: both charges' relaxations, the points of both curves, and the searches for lower electronic states (170 atoms): 470 s on one H100.", "DD-r²SCAN relaxation of the perfect supercell, and band edges in the primitive cell, in our DFT code (170 atoms): 17 s on one H200.", "HISS in our DFT code: both charges' relaxations, the points of both curves, and the searches for lower electronic states (170 atoms): 414 s on one H100.", "HISS relaxation of the perfect supercell, and band edges in the primitive cell, in our DFT code (170 atoms): 51 s on one H200.", "r²SCAN in our DFT code: both charges' relaxations, the points of both curves, and the searches for lower electronic states (170 atoms): 1,437 s on 32 vCPUs (AMD EPYC 9755).", "r²SCAN relaxation of the perfect supercell, and band edges in the primitive cell, in our DFT code (170 atoms): 20 s on 32 vCPUs (AMD EPYC)."]}